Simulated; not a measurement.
{"formula": "K4Nb2S11", "space_group": "Pca2_1", "property": "Bader charges", "method": {"name": "r²SCAN+rVV10, with Bader's analysis of the density", "program": "our DFT code", "known_error": "In our tests on over 100 crystals, our DFT code's and VASP's mean charges of an element differed by 0.01 e in the median, and by about 0.3 e at most, in perchlorates, where our DFT code's match a calculation with all the electrons."}, "notes": ["Sites are numbered by element in the order of the structure's list, and are given only where an element's atoms differ by 0.05 e or more.", "A Bader charge is not an oxidation state: in a salt it's usually smaller, and in an alloy it also counts how the atoms share the space.", "Our own script averages the atoms' charges, and gives any maximum of the density on a bond between two like atoms of a non-metal or metalloid to those atoms.", "The remaining notes are on the crystal's structure and ground state.", "The gap in r²SCAN+rVV10 is typically 20 to 30% too narrow, by our tests."], "values": {"mean_charges_e": {"K": 0.84, "Nb": 1.97, "S": -0.66}, "charges_of_unlike_sites_e": {"S1": -0.5, "S2": -1.04, "S3": -0.54, "S4": -0.56, "S5": -0.96, "S6": -0.56, "S7": -0.51, "S8": -0.58, "S9": -0.95, "S10": -0.54, "S11": -0.55}, "mean_basin_volumes_Å3": {"K": 21.2, "Nb": 11.9, "S": 29.4}}, "structure": {"cell": {"a": 13.093, "b": 7.417, "c": 17.83}, "sites": [["K", "4a", 0.038, 0.2102, 0], ["K", "4a", 0.0853, 0.1824, 0.2973], ["K", "4a", 0.2121, 0.8024, 0.1504], ["K", "4a", 0.226, 0.6494, 0.8983], ["Nb", "4a", 0.0635, 0.259, 0.7453], ["Nb", "4a", 0.1211, 0.2046, 0.5562], ["S", "4a", 0.0192, 0.4737, 0.6432], ["S", "4a", 0.0221, 0.0237, 0.6498], ["S", "4a", 0.0478, 0.7609, 1.0016], ["S", "4a", 0.0608, 0.4025, 0.4502], ["S", "4a", 0.0836, 0.7463, 0.309], ["S", "4a", 0.1023, 0.5817, 0.7313], ["S", "4a", 0.1636, 0.0113, 0.8003], ["S", "4a", 0.184, 0.2559, 0.8538], ["S", "4a", 0.1904, 0.9745, 0.493], ["S", "4a", 0.2355, 0.415, 0.0725], ["S", "4a", 0.2473, 0.2347, 0.6604]], "relaxed_in": "r²SCAN+rVV10", "starting_structure": "a measured one from the Crystallography Open Database"}, "ground_state": {"method": "r²SCAN+rVV10", "program": "our DFT code", "energy_above_hull_meV_per_atom": 0, "magnetic_order": "none"}, "run_times": {"this_property": ["Our DFT code, r²SCAN+rVV10 single point with Bader charges (68 atoms, 45 k-points): 2.1 min on 16 vCPUs (AMD EPYC)."]}}